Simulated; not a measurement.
{"material": "amorphous Ga₁₈S₄₉Se₃₃", "nominal_atomic_percent": {"Ga": 18.0, "S": 49.0, "Se": 33.0}, "how_its_cells_were_made": "A learned potential (a NEP) cooled 6 melts of about 100 atoms (starting temperature 1200 K) at 0.7 K/ps, under 0.3 GPa, and another, PET-MAD, annealed them. VASP, in r²SCAN+rVV10 without spin, then relaxed each glass's atoms and volume at 0 K. The melts were cooled under a load, which was chosen to bring six trial glasses near their measured densities. So fast a quench leaves more disorder than a real glass has, and the composition may really crystallise or unmix.", "cell": "Number 2 of 6. One cell's values scatter about the glass's.", "atoms_in_the_cell": {"Ga": 18, "S": 49, "Se": 33}, "structure": {"method": "A learned potential's quench, last relaxed in r²SCAN+rVV10 by our DFT code.", "cubic_cell_side_angstrom": 13.909, "positions_angstrom": {"Ga": [[5.7, 2.49, 13.0], [4.85, 13.33, 8.95], [2.56, 11.27, 10.92], [1.55, 0.43, 10.26], [10.42, 0.39, 7.98], [10.01, 5.08, 9.28], [4.83, 9.59, 8.61], [6.35, 11.52, 11.51], [11.0, 8.58, 8.14], [4.44, 8.34, 12.09], [5.25, 5.91, 0.08], [7.68, 8.97, 13.68], [13.32, 7.79, 12.41], [7.68, 4.3, 11.55], [7.82, 1.06, 10.4], [3.22, 1.94, 7.52], [10.04, 8.4, 10.84], [10.98, 9.22, 0.58]], "S": [[10.07, 3.85, 2.83], [2.42, 9.09, 3.21], [6.84, 3.47, 5.54], [11.6, 9.36, 12.26], [2.88, 10.57, 1.85], [5.13, 0.79, 7.27], [9.83, 3.97, 11.21], [11.74, 1.36, 6.39], [3.28, 1.0, 0.78], [5.95, 9.96, 6.69], [9.13, 8.19, 1.28], [12.52, 5.22, 7.09], [7.14, 6.4, 10.61], [6.69, 0.59, 13.67], [11.0, 11.34, 1.41], [3.53, 3.67, 9.09], [12.69, 8.14, 1.67], [13.28, 0.44, 2.34], [9.3, 9.65, 9.16], [6.97, 12.82, 9.74], [0.38, 8.44, 0.43], [11.46, 0.82, 11.09], [8.55, 6.27, 4.94], [12.5, 5.63, 12.52], [3.48, 11.44, 8.78], [13.09, 13.83, 5.84], [3.78, 7.58, 8.55], [10.81, 4.08, 7.42], [0.75, 7.44, 10.6], [8.51, 7.25, 12.11], [5.57, 8.25, 0.26], [2.54, 1.55, 2.57], [11.17, 8.0, 5.94], [7.13, 5.05, 4.21], [1.36, 10.73, 6.06], [9.32, 12.52, 6.86], [8.76, 1.78, 8.51], [6.98, 4.35, 13.77], [2.52, 9.46, 12.21], [13.57, 4.31, 3.87], [12.69, 2.35, 10.51], [3.94, 0.4, 10.88], [3.49, 2.68, 13.44], [11.41, 6.9, 9.68], [0.69, 12.41, 11.02], [11.47, 13.22, 9.69], [1.41, 0.75, 8.07], [6.2, 2.76, 10.73], [5.94, 9.41, 10.64]], "Se": [[0.69, 2.2, 11.67], [9.67, 9.47, 5.22], [3.66, 7.32, 6.36], [7.58, 1.38, 2.8], [5.84, 7.95, 5.79], [10.03, 4.56, 0.74], [8.01, 11.21, 13.12], [2.99, 3.24, 5.43], [7.53, 11.86, 4.17], [4.07, 5.98, 11.95], [10.9, 11.36, 6.01], [10.61, 5.5, 4.12], [8.33, 1.96, 5.01], [8.78, 13.3, 2.76], [6.22, 10.59, 2.76], [12.71, 10.33, 8.47], [0.93, 5.23, 10.86], [12.34, 5.09, 0.68], [0.94, 6.02, 3.26], [2.15, 5.05, 1.52], [4.25, 11.96, 2.81], [1.7, 4.77, 8.68], [4.28, 2.03, 3.93], [0.59, 9.76, 4.23], [11.66, 12.63, 13.65], [8.67, 0.9, 12.66], [12.53, 12.91, 3.9], [11.61, 0.73, 0.96], [4.17, 12.56, 12.27], [0.05, 3.93, 6.02], [0.69, 9.29, 7.61], [7.91, 6.13, 8.58], [4.37, 5.23, 2.23]]}}, "density": {"method": "The volume that VASP's r²SCAN+rVV10 gave after the learned potential's quench.", "known_error": "It was about 4% under the measured density in 32 chalcogenide glasses and films.", "g_per_cm3": 3.35}, "thermal_conductivity": {"method": "Calculated by the harmonic theory of Allen and Feldman, in r²SCAN+rVV10 without spin, by our plane-wave PAW DFT code. That relaxed the cell's atoms again at its volume, to 0.003 eV/Å, and found its force constants by perturbation theory, at 420 eV and Γ. They were interpolated to 4×4×4 wavevectors. The long-ranged forces of the Born charges are left out in this cell, where the filled and empty levels at that k-point, which may be a defect's, lie within 0.5 eV, and the levels there are smeared by 0.05 eV. A mode's diffusivity sums its couplings to the others by the heat flux, and we gave that sum's delta function a Gaussian's standard deviation of 0.5 meV, which is four spacings of the lower half of the modes. The modes have Bose–Einstein statistics, and the structure is frozen at every temperature. Anharmonicity, the long free paths of sound waves, any electrons' heat and a film's interfaces are left out.", "known_error": "It usually reads low, and it failed its check on changes. For about 35 chalcogenide glasses and films at room temperature, it gave a median of about 0.75 of the measured value, and 0.6 to 1.15 for eight in ten. Most bulk selenides read about 0.7, as did Ge₂Sb₂Te₅, the best-measured film, while one laboratory's films and two Te-rich glasses mostly read high. It followed the changes among bulk Ge–Ga–Se glasses, but among like tellurides it did worse than assuming none. Other temperatures are unchecked, and many such glasses soften or crystallise below 600 K.", "at_300_k_w_per_m_k": 0.165, "along_x_y_and_z_at_300_k_w_per_m_k": [0.17, 0.178, 0.148], "by_temperature_w_per_m_k": {"100 K": 0.147, "150 K": 0.157, "200 K": 0.161, "250 K": 0.164, "300 K": 0.165, "400 K": 0.167, "500 K": 0.168, "600 K": 0.168}}, "run_times": ["r²SCAN+rVV10 relaxation, perturbation theory and Allen–Feldman sums in our DFT code (100 atoms): 2,267 s on 16 vCPUs (AMD EPYC)."]}